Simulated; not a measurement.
{"formula": "La5Ge3", "space_group": "P6_3/mcm", "property": "phonon spectrum", "method": {"name": "harmonic phonons by finite displacements in r²SCAN", "program": "Our DFT code for the forces and phonopy 4.13 for the interpolation, with our own scripts for the force constants and sums", "known_error": "In our tests of r²SCAN, 11 of 136 crystals with a measured structure had an imaginary mode, and in 7 crystals whose lowest mode was at 20i to 73i cm⁻¹, VASP's lay within 9 cm⁻¹ of it."}, "notes": ["The force constants are from frozen waves at 4 distinct wavevectors, on a superlattice that is at least 13 Å across.", "The electrons are smeared by 0.15 eV, which weakens any anomaly that comes from the Fermi surface.", "The zone's boundary is listed only where a wave doubles the cell.", "The k-points can move a metal's low modes far: in our tests a denser mesh raised one by half in one metal, and made a large imaginary one real in another.", "The spectrum is that of this magnetic state, and weak moments that the real metal lacks could hide an instability.", "The dispersion's lines are in the reciprocal axes of the conventional cell, and run from Γ up to the wave that doubles the primitive cell. A point with * is interpolated, which is least sure for the lowest branches, and can make a real mode imaginary. A mode with * that lies below the lowest calculated one may be the interpolation's own error.", "A negative frequency is an imaginary one."], "caution": "Some of these results are doubtful; see the notes after them.", "values": {"has_imaginary_modes": true, "most_imaginary_frequency_cm-1": -37, "most_imaginary_at": "Γ", "highest_frequency_cm-1": 155, "optical_frequencies_at_gamma_cm-1": [-37, -37, 48, 50, 50, 51, 54, 59, 59, 64, 64, 67, 67, 67, 75, 78, 78, 78, 86, 89, 89, 90, 90, 93, 94, 106, 106, 107, 108, 108, 111, 111, 115, 141, 141, 142, 143, 144, 144, 147, 149, 149, 149, 153, 153], "frequencies_at_zone_boundary_cm-1": {"M": [-34, -20, 37, 40, 40, 40, 48, 49, 50, 54, 54, 59, 62, 69, 71, 73, 74, 74, 75, 77, 83, 84, 84, 88, 90, 90, 91, 94, 99, 102, 104, 105, 108, 110, 111, 112, 135, 140, 140, 141, 144, 145, 145, 146, 149, 151, 153, 155], "L": [28, 28, 32, 32, 37, 37, 52, 52, 56, 56, 56, 56, 63, 63, 66, 66, 71, 71, 83, 83, 85, 85, 90, 90, 91, 91, 97, 97, 99, 99, 101, 101, 110, 110, 110, 110, 138, 138, 141, 141, 145, 145, 146, 146, 150, 150, 153, 153], "A": [39, 39, 39, 39, 45, 45, 45, 45, 58, 58, 59, 59, 59, 59, 69, 69, 75, 75, 75, 75, 83, 83, 84, 84, 91, 91, 100, 100, 100, 100, 111, 111, 112, 112, 112, 112, 143, 143, 143, 143, 143, 143, 149, 149, 151, 151, 151, 151]}, "dispersion_cm-1": {"(ζ, 0, 0)": {"ζ = 0": [-37, -37, 0, 0, 0, 48, 50, 50, 51, 54, 59, 59, 64, 64, 67, 67, 67, 75, 78, 78, 79, 86, 89, 89, 90, 90, 93, 94, 106, 106, 107, 107, 107, 111, 111, 115, 141, 141, 142, 143, 144, 144, 147, 149, 149, 149, 153, 153], "ζ = 1/4*": [-36, -26, 22, 24, 39, 40, 42, 50, 54, 54, 54, 61, 62, 69, 69, 70, 72, 73, 76, 80, 81, 84, 88, 89, 90, 90, 93, 94, 97, 106, 106, 107, 107, 108, 114, 114, 139, 140, 140, 143, 144, 144, 146, 147, 148, 150, 153, 154], "ζ = 1/2": [-34, -20, 37, 40, 40, 40, 48, 49, 50, 54, 54, 59, 62, 69, 71, 73, 74, 74, 75, 77, 83, 84, 84, 88, 90, 90, 91, 94, 99, 102, 104, 105, 108, 110, 111, 112, 135, 140, 140, 141, 144, 145, 145, 146, 149, 151, 153, 155]}, "(ζ, ζ, 0)": {"ζ = 0": [-37, -37, 0, 0, 0, 48, 50, 50, 51, 54, 59, 59, 64, 64, 67, 67, 67, 75, 78, 78, 79, 86, 89, 89, 90, 90, 93, 94, 106, 106, 107, 107, 107, 111, 111, 115, 141, 141, 142, 143, 144, 144, 147, 149, 149, 149, 153, 153], "ζ = 1/3*": [-43, 31, 39, 39, 45, 45, 46, 46, 51, 52, 60, 60, 60, 60, 68, 69, 69, 70, 83, 84, 87, 87, 87, 87, 89, 91, 91, 92, 97, 101, 101, 105, 110, 110, 111, 111, 131, 141, 141, 142, 142, 143, 143, 148, 149, 149, 155, 155], "ζ = 1/2": [-34, -20, 37, 40, 40, 40, 48, 49, 50, 54, 54, 59, 62, 69, 71, 73, 74, 74, 75, 77, 83, 84, 84, 88, 90, 90, 91, 94, 99, 102, 104, 105, 108, 110, 111, 112, 135, 140, 140, 141, 144, 145, 145, 146, 149, 151, 153, 155]}, "(0, 0, ζ)": {"ζ = 0": [-37, -37, 0, 0, 0, 48, 50, 50, 51, 54, 59, 59, 64, 64, 67, 67, 67, 75, 78, 78, 79, 86, 89, 89, 90, 90, 93, 94, 106, 106, 107, 107, 107, 111, 111, 115, 141, 141, 142, 143, 144, 144, 147, 149, 149, 149, 153, 153], "ζ = 1/4*": [-22, -22, 26, 26, 40, 49, 49, 56, 56, 57, 62, 62, 63, 63, 64, 64, 67, 77, 77, 81, 81, 83, 83, 86, 92, 93, 93, 93, 105, 105, 109, 109, 109, 113, 113, 113, 142, 142, 142, 143, 144, 144, 147, 149, 150, 150, 153, 153], "ζ = 1/2": [39, 39, 39, 39, 45, 45, 45, 45, 58, 58, 59, 59, 59, 59, 69, 69, 75, 75, 75, 75, 83, 83, 84, 84, 91, 91, 100, 100, 100, 100, 111, 111, 112, 112, 112, 112, 143, 143, 143, 143, 143, 143, 149, 149, 151, 151, 151, 151]}}, "density_of_states": {"bin_width_cm-1": 10, "percent_of_modes": [0, 1, 2, 5, 6, 8, 10, 7, 11, 9, 10, 5, 0, 2, 17, 6], "percent_imaginary": 2.1}, "mean_frequency_cm-1": null, "zero_point_energy_meV_per_atom": null, "vibrational_entropy_J_per_K_mol_atoms": null, "isochoric_heat_capacity_J_per_K_mol_atoms": null}, "structure": {"cell": {"a": 9.028, "c": 6.955}, "sites": [["La", "4d", "1/3", "2/3", 0], ["La", "6g", 0.2502, 0, 0.25], ["Ge", "6g", 0.6091, 0, 0.25]], "relaxed_in": "r²SCAN", "starting_structure": "a calculated one from the Materials Project"}, "ground_state": {"method": "r²SCAN", "program": "our DFT code", "energy_above_hull_meV_per_atom": 45, "magnetic_order": "ferromagnetic", "kind_of_order_is_decided_in_this_method": false}, "notes_on_the_results": {"notes": ["Those differ slightly, which adds to the error of any difference between the runs, and can by itself fail a check.", "The imaginary modes weren't calculated again with more k-points, although too few can make one where the bands are steep.", "There are imaginary modes at 2 of the 4 wavevectors that were calculated. The lowest calculated mode is 37i cm⁻¹ at Γ. It has 83% of its kinetic energy on La and 17% on Ge. La moves furthest. So in r²SCAN the crystal would distort at 0 K, but that functional can invent such a mode in a magnetic metal. In our test it gave a stable ferromagnet (hcp Co) a mode of about 250i cm⁻¹ in two codes, where PBEsol has a real one at 266 cm⁻¹.", "The sums over the modes don't count as values, since they need every mode to be real. With every imaginary mode, which is 2.1% of all, taken as a real one of the same size, the sums over the zone give a mean frequency of 92 cm⁻¹, a zero-point energy of 17.1 meV per atom, and at 298 K an entropy of 48.3 and a heat capacity of 24.5 J/(K·mol of atoms). The lowest gap in the spectrum runs from 115 to 131 cm⁻¹.", "The forces are those of its calculated ferromagnetic order at 0 K.", "The remaining notes are on the crystal's structure and ground state.", "The magnetic order is undecided, since a rougher run with opposed spins, which are slight within the atomic spheres, ended near or below parallel spins and wasn't followed up. DFT often gives a metal weak moments that the real one lacks, so this one's may not be real."]}, "run_times": {"this_property": ["Our DFT code, r²SCAN single point, 7 runs (16 atoms, 288 k-points, spin-polarised): 63 s to 9.9 min each on 16 vCPUs (AMD EPYC), summing to 50 min.", "Our DFT code, r²SCAN single point, 18 runs (32 atoms, 144 k-points, spin-polarised): 36 to 49 min each on 16 vCPUs (AMD EPYC), summing to 12 h.", "phonopy, phonon spectrum and thermal properties from given force constants (16 atoms): 2 s on 4 vCPUs (AMD EPYC).", "phonopy, phonon density of states from given force constants (16 atoms): 2 s on 4 vCPUs (AMD EPYC).", "phonopy, phonon dispersion from given force constants (16 atoms): 2 s on 4 vCPUs (AMD EPYC).", "Together these used 213 vCPU-hours."]}}